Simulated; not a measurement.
{"formula": "Zn4Se3S", "space_group": "P-43m", "property": "Seebeck coefficient against doping and temperature", "of": {"carriers": "electrons"}, "method": {"name": "Boltzmann equation at a constant relaxation time, on r²SCAN's bands with spin–orbit coupling", "program": "The DFT code and BoltzTraP2 26.3.1"}, "notes": ["BoltzTraP2 interpolated the bands from 70 k-points that symmetry leaves distinct, and misses further points near the edges by about 1 meV.", "Each mass is that of one parabolic band with as many electrons and the same conductivity or Seebeck coefficient.", "While one sign of carrier conducts, the coefficient depends on how the relaxation time changes with energy, and not on its length. The second set of values has scattering in proportion to the density of states, which in doped crystals missed measurements by more, nearly always falling short, and sometimes had the wrong sign.", "The highest power factor is sought among the dopings of 10¹⁷ to 10²¹ per cm³ that give the coefficient the carriers' own sign, and leave the Fermi level within 0.5 eV of the gap.", "Doping only moves the Fermi level in the static crystal's bands, which is crude at 10²¹ per cm³. Phonon drag and polarons are left out, and whether the crystal can be so doped or so heated isn't calculated.", "The remaining notes are on the crystal's structure and ground state.", "The gap in r²SCAN is typically 20 to 30% too narrow, by our tests."], "caution": "Some of these results are doubtful; see the notes after them.", "values": {"net_doping_per_cm3": [1e+18, 1e+19, 1e+20, 1e+21], "seebeck_coefficient_microvolt_per_K": {"300 K": [-249, -91, -24, null], "600 K": [-339, -158, -48, null], "900 K": [-394, -206, -72, null]}, "seebeck_coefficient_with_scattering_by_density_of_states_microvolt_per_K": {"300 K": [-199, -56, -7, null], "600 K": [-284, -109, -15, null], "900 K": [-335, -150, -26, null]}, "conductivity_over_relaxation_time_1e18_per_ohm_m_s": {"300 K": [0.18, 1.7, 13, null], "600 K": [0.17, 1.6, 12, null], "900 K": [0.16, 1.5, 12, null]}, "fermi_level_above_the_conduction_band_bottom_eV": {"300 K": [0.0, 0.11, 0.43, null], "600 K": [-0.07, 0.08, 0.42, null], "900 K": [-0.16, 0.04, 0.41, null]}, "conductivity_mass_in_electron_masses": {"300 K": [0.15, 0.16, 0.22, null], "600 K": [0.16, 0.17, 0.23, null], "900 K": [0.18, 0.18, 0.23, null]}, "seebeck_mass_in_electron_masses": {"300 K": [0.14, 0.15, 0.17, null], "600 K": [0.15, 0.15, 0.18, null], "900 K": [0.15, 0.16, 0.18, null]}, "highest_power_factor_over_relaxation_time_1e10_W_per_m_K2_s": {"300 K": 1.5, "600 K": 4.1, "900 K": 7.4}, "doping_at_that_power_factor_per_cm3": {"300 K": 4e+18, "600 K": 1e+19, "900 K": 3e+19}, "seebeck_coefficient_at_that_power_factor_microvolt_per_K": {"300 K": -138, "600 K": -135, "900 K": -137}, "gap_of_these_bands_eV": 1.91}, "structure": {"cell": {"a": 5.597}, "sites": [["Zn", "4e", 0.2436, 0.2436, 0.2436], ["Se", "3c", 0, 0.5, 0.5], ["S", "1a", 0, 0, 0]], "relaxed_in": "r²SCAN", "starting_structure": "an ordered model of a disordered alloy, made by putting other elements into a structure from the Materials Project or the Crystallography Open Database and relaxing it with the learned potential PET-OMat"}, "ground_state": {"method": "r²SCAN", "program": "dft", "energy_above_hull_meV_per_atom": 7, "magnetic_order": "none"}, "notes_on_the_results": {"notes": ["The bands have a gap of 1.91 eV, against a gap of 2.01 eV without spin–orbit coupling.", "Within 0.3 eV of their bottom, the conduction bands have minima at Γ (one valley).", "A null Seebeck coefficient at one doping is where the Fermi level would lie over 0.5 eV beyond the gap, which wasn't calculated."], "on_the_method": {"known_error": "In our only tests with gaps over 1 eV in r²SCAN, on three oxides and TiCoSb, whose gaps reach 2.2 eV, it fell short of all 14 measured coefficients, typically by a third."}}, "run_times": {"this_property": ["r²SCAN+SOC single point with band energies, 3 runs (8 atoms, 54 k-points): from 13 s (bands at 8 k-points) to 24 s (bands at 19 k-points) on 4 vCPUs (AMD EPYC), summing to 56 s.", "r²SCAN+SOC single point with band energies (8 atoms, 54 k-points, bands at 51 k-points): 14 s on 16 vCPUs (AMD EPYC).", "BoltzTraP2, band interpolation and Boltzmann transport (8 atoms, 12 bands, 70 irreducible k-points): 10 s on 4 vCPUs (AMD EPYC).", "BoltzTraP2, band interpolation and search for valleys (8 atoms, 12 bands, 70 irreducible k-points): 10 s on 4 vCPUs (AMD EPYC).", "Together these used 8.8 vCPU-minutes."]}}